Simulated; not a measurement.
{"formula": "Sr2Au4In3Ga", "space_group": "P-4m2", "property": "plasma frequency and Fermi velocity", "method": {"name": "r²SCAN", "program": "The DFT code and BoltzTraP2 26.3.1", "known_error": "In our tests on 28 metals, its plasma frequencies missed the measured ones by 13% in the median and were mostly too high, most of all in the magnets Fe and FeSn, at 1.7 and 2.6 times the measured."}, "notes": ["BoltzTraP2 interpolated the bands from 544 irreducible k-points. The sums over the Fermi surface are at 300 K, without spin–orbit coupling. The plasma frequency is Drude's, unscreened. All electrons are taken to have one mean free path λ, which isn't calculated. Correlations that make electrons heavier are left out."], "values": {"plasma_frequency_eV": 4.98, "rms_fermi_velocity_1e5_m_per_s": 7.37, "resistivity_times_mean_free_path_1e-16_ohm_m2": 15.0, "lowest_plasma_frequency_eV": 3.29, "highest_plasma_frequency_eV": 5.64, "resistivity_times_mean_free_path_along_best_axis_1e-16_ohm_m2": 11.6, "resistivity_times_mean_free_path_along_worst_axis_1e-16_ohm_m2": 36.5}, "structure": {"cell": {"a": 4.69, "c": 11.027}, "sites": [["Sr", "2g", 0, 0.5, 0.2507], ["Au", "1a", 0, 0, 0], ["Au", "1b", 0.5, 0.5, 0], ["Au", "2g", 0, 0.5, 0.6245], ["In", "1c", 0.5, 0.5, 0.5], ["In", "2g", 0, 0.5, 0.8706], ["Ga", "1d", 0, 0, 0.5]], "relaxed_in": "r²SCAN", "starting_structure": "a calculated one from the Alexandria database"}, "ground_state": {"method": "r²SCAN", "program": "dft", "energy_above_hull_meV_per_atom": 45, "magnetic_order": "none"}, "notes_on_the_results": {"notes": ["The plasma frequency is 5.64 eV in the ab plane and 3.29 along c, with a root mean square of 4.98. On their own k-mesh, these sums have 0.42 states per eV and atom at the Fermi level.", "The resistivity times λ is 11.6 × 10⁻¹⁶ Ω m² in the ab plane and 36.5 along c, with a harmonic mean of 15.0."]}, "run_times": {"this_property": ["r²SCAN single point with band energies (10 atoms, 196 k-points, bands at 40 k-points): 36 s on 4 vCPUs (AMD EPYC).", "r²SCAN single point with band energies, 6 runs (10 atoms, 196 k-points): from 17 s (bands at 92 k-points) to 45 s (bands at 320 k-points) on 16 vCPUs (AMD EPYC), summing to 3.2 min.", "BoltzTraP2, band interpolation and Boltzmann transport, 4 runs (10 atoms): from 7 s (7 bands, 40 irreducible k-points) to 12 s (8 bands, 544 irreducible k-points) on 4 vCPUs (AMD EPYC), summing to 37 s.", "Together these used 57 vCPU-minutes."]}}